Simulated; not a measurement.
{"formula": "NiV3O8", "space_group": "C2", "property": "refractive index and optical absorption", "method": {"name": "r²SCAN+U by independent particles, moved to HSE06's gap, without excitons, local fields, phonons or spin–orbit coupling", "program": "dft", "known_error": "We have no test on magnets, and in our tests on 54 other crystals with direct gaps over 1.2 eV, it missed the refractive index measured below the gap by 3% on average."}, "notes": ["HSE06 can hold up moments and open a false gap in a compound that is really a metal, as many with one d electron or a mixed valence are.", "The onsets share the error of HSE06's gap. In our tests on 44 magnetic insulators of 3d metals, HSE06 missed the measured gap, mostly an edge of absorption, by 0.7 eV on average, and was usually too wide.", "The remaining notes are on the crystal's structure and ground state.", "In our tests on oxides, the gap in r²SCAN with a U missed measured ones by 0.5 eV on average, and was about as often too wide as too narrow.", "r²SCAN+U can choose the wrong magnetic order, or give one to a crystal that really has none."], "caution": "Some of these results are doubtful; see the notes after them.", "structure": {"cell": {"a": 8.132, "b": 7.558, "c": 7.542, "beta": 92.91}, "sites": [["Ni", "2a", 0, 0, 0], ["V", "2b", 0, 0.6321, 0.5], ["V", "4c", 0.1935, 0.327, 0.2481], ["O", "4c", 0.0666, 0.4998, 0.3257], ["O", "4c", 0.0772, 0.1556, 0.1871], ["O", "4c", 0.1679, 0.7672, 0.5732], ["O", "4c", 0.1999, 0.9001, 0.9188]], "relaxed_in": "r²SCAN+U (U = 2.4 eV on Ni and 1 eV on V)", "starting_structure": "a calculated one from the Alexandria database"}, "values": {"refractive_index_at_long_wavelengths": 1.9, "electronic_permittivity": 3.62, "refractive_index_at_589_nm": 2.06, "refractive_index_at_589_nm_by_polarisation": {"along b": 2.03, "at 22° from c": 2.03, "at 19° from a": 2.11}, "birefringence_at_long_wavelengths": 0.058, "birefringence_at_589_nm": 0.08, "abbe_number": null, "onset_of_direct_absorption_at_1_per_μm_eV": 2.39, "onset_above_band_gap_eV": 0.07, "onset_of_direct_absorption_at_10_per_μm_eV": 2.63, "direct_absorption_at_589_nm_per_μm": 0, "efficiency_of_an_ideal_solar_cell_0.5_μm_thick_by_direct_absorption_percent": 12.3}, "ground_state": {"method": "r²SCAN+U", "program": "dft", "energy_above_hull_meV_per_atom": 117, "magnetic_order": "antiferromagnetic"}, "notes_on_the_results": {"notes": ["Every transition is moved up by 1.42 eV, which makes the least direct gap 2.37 eV, as in HSE06. The band gap in HSE06 is 2.33 eV, and without phonons nothing is absorbed between the two.", "The transition across r²SCAN+U's least direct gap is forbidden or nearly so: its Kane energy 2|p|²/m is under 0.01 eV. The first transition at that point whose mean Kane energy is 1 eV or more lies 2.67 eV higher.", "The polarisations' onsets lie close together: their spread, from where one reaches 1 per μm to where all do, is 0.04 eV.", "Up to 9 eV, the mean ε₂, smoothed, has peaks of 1.9 at 2.9 eV and 3.9 at 5.8 eV.", "The mean index rises by 0.3344 from 656 to 486 nm, for an Abbe number of 3.2, which doesn't count, since the crystal absorbs at or near those wavelengths.", "Sunlight (AM1.5G) offers 8.5 mA/cm² above the band gap of 2.33 eV, of which a film 500 nm thick on a mirror, with no reflection at its front, absorbs 6.6. With only the radiative loss of a perfect absorber with that gap, a film's efficiency would be 12.3%. That is as uncertain as the absorption near the edge.", "The shift exceeds the gap that it corrects, so the strength of the absorption near the edge is uncertain. Where that absorption is strong, the index is uncertain too, even at long wavelengths. In a magnet one shift for all transitions is crude, and those within an ion's own shell, which colour many such crystals, are missing.", "The remaining notes are on the crystal's structure and ground state.", "Another structure of this formula, one from the Materials Project in space group Cm, lies 57 meV per atom below the crystal.", "In rougher runs, whose k-points may differ, another magnetic order has nearly the lowest one's energy, and a gap in r²SCAN+U that is about 0.4 eV narrower."]}, "run_times": {"this_property": ["HSE06 single point with band energies (24 atoms, 3×3×3 k-mesh, bands at 8 k-points, spin-polarised): 1.9 min on 16 vCPUs (AMD EPYC).", "r²SCAN+U single point with independent-particle optics, 2 runs (24 atoms, 96 k-points, spin-polarised): 1.7 min (1 k-point for the optics, 74 empty bands) and 28 min (130 empty bands) on 16 vCPUs (AMD EPYC).", "Together these used 8.5 vCPU-hours."]}}